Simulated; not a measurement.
{"formula": "La4Bi2O9", "space_group": "P1", "property": "point defect", "of": {"defect": "Cl on O's site", "site": ["O", "1a", 0.1668, 0.598, 0.5796]}, "method": {"name": "HSE06 supercell at one k-point, with the atoms held where r²SCAN left them after a search in PBEsol, and corrected for its size", "program": "VASP 6.6.1, with our DFT code for the band gap and the permittivities, and pydefect 0.10.1 for the correction"}, "notes": ["Only the nearest neighbours are listed, so longer bonds may be left out.", "In such a compound of Bi, HSE06's gap may be too wide as well as too narrow, and the levels' depths err with it.", "The remaining notes are on the crystal's structure and ground state.", "With spin–orbit coupling a gap in r²SCAN is usually too narrow, so it needn't be nearer the real one than the gap without."], "caution": "Some of these results are doubtful; see the notes after them.", "values": {"host_band_gap_eV": 3.61, "stable_charges": [1, -1], "transition_levels": [{"charges": "+1/-1", "above_valence_band_eV": 2.42, "below_conduction_band_eV": 1.18}]}, "structure": {"cell": {"a": 5.815, "b": 5.842, "c": 9.325, "alpha": 108.78, "beta": 93.94, "gamma": 92.45}, "sites": [["La", "1a", 0, 0, 0], ["La", "1a", 0.0092, 0.3597, 0.723], ["La", "1a", 0.0465, 0.6783, 0.3611], ["La", "1a", 0.5638, 0.4941, 0.0176], ["Bi", "1a", 0.4609, 0.8434, 0.7441], ["Bi", "1a", 0.6219, 0.0811, 0.3179], ["O", "1a", 0.1668, 0.598, 0.5796], ["O", "1a", 0.2702, 0.1703, 0.8591], ["O", "1a", 0.2928, 0.7077, 0.9003], ["O", "1a", 0.3832, 0.7468, 0.2599], ["O", "1a", 0.7608, 0.6578, 0.844], ["O", "1a", 0.7666, 0.1747, 0.8648], ["O", "1a", 0.8241, 0.8332, 0.1748], ["O", "1a", 0.837, 0.3302, 0.2028], ["O", "1a", 0.8519, 0.0498, 0.4926]], "relaxed_in": "r²SCAN", "starting_structure": "a calculated one from the Materials Project"}, "ground_state": {"method": "r²SCAN", "program": "our DFT code", "energy_above_hull_meV_per_atom": 96, "magnetic_order": "none"}, "notes_on_the_results": {"notes": ["Charges from +1 to −1 were calculated, in a supercell of 60 atoms whose images lie 10.6 Å apart. There, at one mean-value k-point, away from Γ, VASP relaxed 15 defect structures with PBEsol, and then, with r²SCAN, the best at each charge that the defect held. A relaxation stops, often at its first step in the second functional, once it is predicted to gain under 4 meV more in the first or 8 meV in the second, and that gain is counted. One that runs out of steps may have up to 50 meV left. The size correction (after Kumagai and Oba) uses a static permittivity of 11 to 25 by axis. Of three sites it is on the one that is lowest at a charge of +1, by 1.90 and 2.23 eV in PBEsol. Its other charges were started only there, and on another site its levels may differ. Of the nine sites that O has, only three were calculated.", "VASP then ran HSE06 on three of the defect's structures and on the perfect cell, with the atoms held. Those are the states that were stable in r²SCAN or might become so, and the hybrid hasn't tested any other charge. The valence-band top is the perfect cell's highest level, moved by r²SCAN's step from its k-point to the true top, and the gap of 3.6 eV is HSE06's by our DFT code. These values leave out spin–orbit coupling, which narrows the ground state's gap by 0.13 eV.", "As the Fermi level rises through the gap, the defect's charge goes from +1 to −1. (+1/−1) lies 2.42 eV above the valence-band top and 1.18 eV below the conduction-band bottom. It takes more than one electron at once (negative U), and there the charge 0 lies 0.40 eV higher.", "Counting from the valence-band top, the study from r²SCAN's energies, in the same gap, has (+1/−1) at 2.31 eV.", "At a charge of +1, it has 2 La at 2.95 Å, 2 Bi at 3.12 to 3.24 Å and 2 O at 3.29 to 3.39 Å, where O had 2 La at 2.30 to 2.41 Å, 1 Bi at 2.31 Å and 2 O at 2.88 to 3.45 Å, and lies 1.4 Å off the site. At a charge of −1, it has 2 La at 2.97 to 3.02 Å, 2 Bi at 3.07 to 3.28 Å and 4 O at 3.25 to 3.60 Å, where O had 2 La at 2.30 to 2.41 Å, 1 Bi at 2.31 Å and 3 O at 2.88 to 3.71 Å, and lies 1.5 Å off the site, and one O atom has moved 2.0 Å towards the defect's site.", "At a charge of −1 at least one starting structure didn't settle, or rearranged the whole cell, and is left out. Much of the conduction-band bottom lies on La, whose 4f levels r²SCAN misplaces, so the defect's levels are less sure than usual.", "The remaining notes are on the crystal's structure and ground state.", "The crystal's relaxation moved far from the starting structure.", "Without spin–orbit coupling, a wide gap in r²SCAN of an oxide of Bi is typically within about 10% of the measured edge of absorption."], "on_the_method": {"known_error": "Twenty donors' levels were 0.13 eV from measured ones on average, but the eight deeper than 0.1 eV were 0.3 off and the worst 1.2."}}, "run_times": {"this_property": ["Our DFT code, r²SCAN single point (15 atoms, 36 k-points): 20 s on 4 vCPUs (Intel Xeon 6975P-C).", "Our DFT code, HSE06 single point with band energies (15 atoms, 36 k-points, bands at 3 k-points): 2.9 min on 16 vCPUs (AMD EPYC).", "Our DFT code, r²SCAN single point with band energies (15 atoms, 75 k-points, bands at 4 k-points): 68 s on 4 vCPUs (Intel Xeon Platinum 8124M).", "Our DFT code, r²SCAN DFPT Γ-point phonons, permittivity and Born charges with their ground state (15 atoms, 36 k-points, further k-points of its own for the field's response): 65 s on 16 vCPUs (AMD EPYC).", "pydefect, finite-size charge corrections, 16 runs: 2 to 3 s each on 4 vCPUs (AMD EPYC), summing to 39 s.", "Its runs, timed or not, include those on the perfect crystal, and the semilocal search for the defect's structures."]}}